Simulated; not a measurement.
{"formula": "Mn3Ru4Ga", "space_group": "Pmmm", "property": "relaxed structure and formation energy", "method": {"name": "r²SCAN", "program": "dft", "known_error": "On magnetic metals in our tests, it missed measured formation enthalpies by 0.08 eV per atom and volumes by 2% on average. Its competing phases and elements may have used any of our builds. Put on one zero, their energies agreed within 0.13 meV per atom in nine of ten, but about one magnetic run in fifty ended in another state."}, "notes": ["A learned potential took the relaxation's first steps, and DFT finished it. No distortion of lower symmetry was looked for, except any that an order of spins or orbitals brings, so the crystal may be unstable against one.", "The hull is built from a list of measured and predicted phases of these elements, in the same method. Most of those were relaxed by a learned potential and then loosely by DFT, which in a few left the potential's cell as it was.", "In our tests the cohesive energies of 22 transition metals missed by 0.4 eV per atom on average, and a compound carries its elements' errors in proportion.", "The states at the Fermi level are averaged over about 0.1 eV.", "A label such as Mn1 counts that element's sites, in the structure's order.", "The formation energy is relative to antiferromagnetic δ-Mn (lower in r²SCAN than its usual form), hcp Ru and α-Ga.", "Our list of phases has no other structure of this formula, so none was compared.", "r²SCAN can give a metal moments that are too large, or that the real one lacks, and can choose the wrong order.", "r²SCAN's large moments on Mn made several metals' volumes over 5% too large in our tests."], "structure": {"cell": {"a": 3.03, "b": 4.2, "c": 8.412}, "sites": [["Mn", "1a", 0, 0, 0], ["Mn", "2r", 0, 0.5, 0.2497], ["Ru", "1f", 0.5, 0.5, 0], ["Ru", "1h", 0.5, 0.5, 0.5], ["Ru", "2s", 0.5, 0, 0.2454], ["Ga", "1c", 0, 0, 0.5]], "relaxed_in": "r²SCAN", "before_relaxation": {"source": "a calculated one from the Alexandria database", "space_group": "Pmmm", "cell": {"a": 3.016, "b": 4.234, "c": 8.472}, "sites": [["Mn", "1a", 0, 0, 0], ["Mn", "2r", 0, 0.5, 0.251], ["Ru", "1f", 0.5, 0.5, 0], ["Ru", "1h", 0.5, 0.5, 0.5], ["Ru", "2s", 0.5, 0, 0.2434], ["Ga", "1c", 0, 0, 0.5]]}}, "values": {"formation_energy_eV_per_atom": -0.203, "energy_above_hull_meV_per_atom": 26, "cohesive_energy_eV_per_atom": 4.92, "band_gap_eV": 0.0, "states_at_fermi_level_per_eV_per_atom": 0.57, "unenhanced_sommerfeld_coefficient_mJ_per_K2_per_mol_of_atoms": 1.34, "density_g_per_cm3": 9.91, "volume_Å3_per_atom": 13.38, "magnetic_order": "ferrimagnetic", "kind_of_order_is_decided_in_this_method": true, "net_moment_μB_per_formula_unit": 3.43, "dimensions_of_bonding": 3, "is_polar": false, "nearest_neighbours_Å": {"Mn–Ru": 2.56, "Ru–Ga": 2.59}, "neighbours": {"Mn1": "8 Ru (4 at 2.56 and 4 at 2.59 Å) and 6 Mn (4 at 2.97 and 2 at 3.03 Å)", "Mn2": "8 Ru at 2.59 Å, 4 Mn (2 at 2.97 and 2 at 3.03 Å) and 2 Ga at 2.97 Å", "Ru1": "8 Mn at 2.59 Å and 6 Ru (4 at 2.94 and 2 at 3.03 Å)", "Ru2": "4 Ga at 2.59 Å, 4 Mn at 2.59 Å and 6 Ru (4 at 3.00 and 2 at 3.03 Å)", "Ru3": "6 Mn (2 at 2.56 and 4 at 2.59 Å), 2 Ga at 2.62 Å and 6 Ru (2 at 2.94, 2 at 3.00 and 2 at 3.03 Å)", "Ga": "8 Ru (4 at 2.59 and 4 at 2.62 Å), 4 Mn at 2.97 Å and 2 Ga at 3.03 Å"}, "lowest_mixture_of_other_formulas": [{"formula": "MnRu", "space_group": "Pm-3m", "share_of_atoms": 0.5, "formation_energy_eV_per_atom": -0.122, "structure_is_by_analogy": true}, {"formula": "Ru2MnGa", "space_group": "Fm-3m", "share_of_atoms": 0.5, "formation_energy_eV_per_atom": -0.337, "structure_is_from": "the Materials Project"}], "energy_above_that_mixture_meV_per_atom": 26}, "run_times": {"relaxation_and_ground_state": ["The learned potential PET-OMat, first guess at the structure, which DFT may not use (8 atoms): 8 s on 4 vCPUs (Intel Xeon).", "r²SCAN single point, 2 runs (8 atoms, spin-polarised): 24 s (80 k-points) and 35 s (288 k-points, light settings) on 4 vCPUs (AMD EPYC).", "r²SCAN relaxation, 4 runs (spin-polarised): from 11 s (8 atoms, 378 k-points, 5 steps) to 21 s (16 atoms, 200 k-points, 5 steps) on 16 vCPUs (AMD EPYC), summing to 64 s.", "r²SCAN single point, 6 runs (8 atoms, spin-polarised, light settings): from 13 s to 16 s (both of those: 288 k-points) on 4 vCPUs (AMD EPYC), summing to 86 s.", "r²SCAN single point, 17 runs (spin-polarised): from 9 s (16 atoms, 168 k-points, light settings) to 23 s (16 atoms, 144 k-points, light settings) on 16 vCPUs, summing to 3.7 min.", "r²SCAN single point with band energies (8 atoms, 800 k-points, bands at 353 k-points, spin-polarised): 18 s on 16 vCPUs (Intel Xeon).", "Together these used 92 vCPU-minutes."]}}